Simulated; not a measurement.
{"fragment": "RuCl2(CO)2", "formula": "RuC2O2Cl2", "face": "RuAl(110)", "about": "Part of a network of reactions for the thermal atomic layer deposition of RuAl on itself. The slab was cut from the crystal at rev-vdW-DF2's lattice (a = 2.993 Å), and is 6.3 Å thick, with its lowest 50% of atoms held and Al and Ru outermost. In rev-vdW-DF2 its surface energy is 42% above that of the lowest face that was tried, (100), at chemical potentials midway between those of the film's equilibria with its two neighbouring solids. In rev-vdW-DF2's tests of this slab with Cl, CO and an adatom, a finer k-mesh than the energies' moved an energy of adsorption by up to 0.007 eV (0.4%), a wider cell (where the site was the same) by 0.01 eV (0.6%), and more held layers by 0.05 eV (2.7%), where the percentages are of those energies' mean size. The clean slab has no moment in rev-vdW-DF2, but r²SCAN+rVV10 has a magnetic state that is 1 meV an atom lower, which isn't used.", "method": "Plane-wave PAW DFT. rev-vdW-DF2 made the structures and vibrations, from starts that learned potentials proposed, and r²SCAN+rVV10, optB88-vdW and RPBE are single points on those structures. optB88-vdW is close kin to rev-vdW-DF2, so their agreement shows little, and RPBE has no dispersion, so it binds large fragments too weakly. A star marks what is adsorbed. Each fragment is alone in its cell on a clean face, where a film that grows is crowded and rough. Energies are electronic, with no zero-point energy unless they say so. The slab is Al32Ru32, with its lowest 32 atoms held, in a cell of 1.01 nm² by 22.5 Å, with a dipole correction. Its k-mesh is 2×2 shifted for structures and 3×3 for energies, which are extrapolated from a Gaussian smearing of 0.2 eV. Each energy had a search for lower electronic states. rev-vdW-DF2's also tested for a magnet, and the other methods have spin only where it found one. Free molecules and solids were relaxed in rev-vdW-DF2 too, in cells and meshes of their own, and each method has one cutoff for them and the slab. Atoms count as bonded within 1.22 times the sum of their covalent radii plus 0.1 Å, and hollows of different stacking aren't told apart. Wavenumbers are with the slab held still, so by the reduced mass the stretch of a bond to one of its atoms is too low, by up to about half where that atom is much the lighter.", "search": "The learned potential PET-MAD relaxed 112 starts, which were made by docking it at random sites. It then tried 96 changes to the lowest. Another learned potential relaxed 144 more starts. DFT relaxed 5 of the proposed structures.", "known_errors": ["Against 9 binding energies of H, O and small molecules on Ru, Rh and Ir, derived from measurements, the mean absolute error was 0.33 eV (29% of the mean size) in rev-vdW-DF2, 0.49 (43%) in r²SCAN+rVV10, 0.33 (29%) in optB88-vdW and 0.29 (25%) in RPBE. In rev-vdW-DF2, all of them were too strong. RPBE's error is mostly that of NH₃ and two alkanes, which it binds too weakly or not at all. In rev-vdW-DF2, 7 differences between them of over 0.2 eV (0.61 on average) were 25% off, and 100% had the right sign. So rev-vdW-DF2 missed our pass mark (0.2 eV and 25%, with differences under 50% off and 85% right in sign). Trends between faces are barely tested. No measured case had a halogen, a precursor or a large ligand, or was on Mo or a compound.", "In all 26 whole reactions that were checked against tabulated enthalpies (of metal halides, carbonyls and RuO₄), all four methods put the way from the gaseous precursor to the film too far uphill, by a mean 1.6 to 1.9 eV a molecule (47% to 57% of the mean size). Their spread doesn't show this error, and how it's shared among the steps is unknown.", "A random 75 early fragments were searched again, about three times as hard and from another seed. In rev-vdW-DF2 that found a state over 0.1 eV lower (3% of a mean formation energy) in 6 of them, by at most 0.8 eV. The larger ones among them had had about 50 to 65 starts on PET-MAD, where later ones have 112."], "first_starts_that_became_something_else_on_PET-MAD": {"RuCl2(CO)* + CO*": 7, "RuCl(CO)2* + Cl*": 6}, "formation_energy_eV": {"reaction": "Ru(solid) + 2 CH4(g) + 2 H2O(g) + 2 HCl(g) → RuCl2(CO)2* + 7 H2(g)", "rev-vdW-DF2": -0.14, "r²SCAN+rVV10": -0.26, "optB88-vdW": -0.24, "RPBE": 1.83, "range": "2.09 eV, 338% of their mean size (0.12 eV without RPBE)", "signs": "differ, but only by RPBE's"}, "in_rev-vdW-DF2": {"bonded": "Ru to 2 Al and 2 Ru; C to 1 Al and 2 Ru (×2); O to 1 Ru (×2); Cl to 2 Ru (×2)", "bonds_to_the_slab_Å": {"Ru1–Al(s)": [2.5, 2.5], "Ru1–Ru(s)": [2.7, 2.76], "C2–Ru(s)": [2.1, 2.19], "C2–Al(s)": [2.31], "O3–Ru(s)": [2.29], "C4–Ru(s)": [2.1, 2.19], "C4–Al(s)": [2.31], "O5–Ru(s)": [2.29], "Cl6–Ru(s)": [2.48, 2.51], "Cl7–Ru(s)": [2.48, 2.51]}, "own_bonds_Å": {"Ru1–C2": 2.02, "C2–O3": 1.24, "Ru1–C4": 2.02, "C4–O5": 1.24, "Ru1–Cl6": 2.6, "Ru1–Cl7": 2.6}, "bader_charge_e": -2.46, "bader_charges_e": {"Ru1": -0.05, "C2": 0.32, "O3": -1.05, "C4": 0.31, "O5": -1.05, "Cl6": -0.47, "Cl7": -0.47}, "work_function_eV": {"clean": 4.91, "with_it": 5.23}, "d_band_centre_of_the_bonded_atoms_when_clean_eV": -0.83, "largest_move_of_a_slab_atom_Å": 0.33, "wavenumbers_cm-1": "100 112 122 141 146 152 165 184 195 198 221 236 242 332 371 374 402 450 545 1464 1493", "poses_and_their_eV_above_it_on_the_structures_mesh": [["Ru to 2 Al and 2 Ru; C to 1 Al and 2 Ru (×2); O to 1 Ru (×2); Cl to 2 Ru (×2)", 0.0], ["Ru to 2 Al and 2 Ru; C to 1 Al and 2 Ru (×2); O to 1 Ru; Cl to 1 Ru; Cl to 1 Al and 2 Ru", 0.14], ["Ru to 2 Al and 2 Ru; C to 1 Al and 2 Ru (×2); O to 1 Ru; Cl to 1 Al and 2 Ru; Cl to 1 Ru", 0.14], ["Ru to 2 Al and 2 Ru; C to 1 Al and 2 Ru; O to 1 Ru; C to 1 Ru; Cl to 2 Ru; Cl to 1 Ru", 0.17]], "structure_Å": "Ru1 0.00 0.00 1.83; C2 -0.34 1.97 1.55; O3 -0.16 2.95 2.28; C4 -1.97 -0.33 1.55; O5 -2.84 -0.83 2.28; Cl6 2.57 0.22 2.16; Cl7 0.65 -2.49 2.16; Al(s) 0.97 1.15 -0.17; Al(s) -0.76 -1.30 -0.17; Ru(s) -1.73 1.23 0.17; Ru(s) 1.87 -1.32 0.29; Ru(s) 0.06 3.55 0.08; Ru(s) -3.33 -1.24 0.08; Ru(s) 3.53 1.07 0.04; Ru(s) 0.16 -3.68 0.04"}, "run_times": ["a search for a fragment's poses with the learned potential PET-MAD (71 atoms): 607 s on 16 vCPUs (Intel Xeon).", "relaxations with a learned potential, and not DFT (71 atoms): 28 s on one shared H100.", "rev-vdW-DF2 relaxation of a slab, 6 runs (64 to 71 atoms): 22 to 250 s each on 16 vCPUs (AMD EPYC, Intel Xeon).", "rev-vdW-DF2 single point on a slab, with a search for lower electronic states, 3 runs (64 to 71 atoms): 40 to 566 s each on 16 vCPUs (Intel Xeon).", "r²SCAN+rVV10 single point on a slab, with a search for lower electronic states, 2 runs (64 to 71 atoms): 60 to 164 s each on 16 vCPUs (AMD EPYC, Intel Xeon).", "optB88-vdW single point on a slab, with a search for lower electronic states, 2 runs (64 to 71 atoms): 36 to 61 s each on 16 vCPUs (AMD EPYC, Intel Xeon).", "RPBE single point on a slab, with a search for lower electronic states, 2 runs (64 to 71 atoms): 22 to 29 s each on 16 vCPUs (Intel Xeon).", "rev-vdW-DF2 force constants of an adsorbate by finite differences in the DFT code, 2 runs (71 atoms): 230 to 909 s each on 16 vCPUs (Intel Xeon)."]}